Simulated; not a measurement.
{"formula": "C15H10CsNO4", "space_group": "P2_1", "property": "one free layer's structure and bands, and the energy to peel it off the crystal", "method": {"name": "r²SCAN+rVV10, with HSE06 for the gap that is marked so", "program": "dft", "known_error": "In our tests its exfoliation energies lay within the wide scatter of measurements for three crystals and 35% under the one measurement for a fourth, the gaps of 11 monolayers were on average a fifth narrower than tunnelling spectra give on a substrate (which itself narrows them), and the ionisation energies of three dichalcogenides were within 0.15 eV of the usual values on a substrate, so that with the narrow gaps their affinities came out 0.4 to 0.6 eV too large, while wide-gap BN's ionisation energy was 1.5 eV too small. Those tests were all without HSE06."}, "notes": ["Energies are for each Å² that the layer has in the crystal.", "The layer's values leave out spin–orbit coupling.", "The shortest contact between the crystal's layers is H–H.", "The layer was relaxed with about 14 Å of vacuum between its images, keeping its symmetry, and wasn't tested for distortions or unstable vibrations.", "The space group and the ground state are the bulk crystal's, as are the sizes of the errors in the later notes, though their warnings about the method hold for the layer too.", "The remaining notes are on the crystal's structure and ground state.", "The gap in r²SCAN+rVV10 is typically 20 to 30% too narrow, by our tests."], "caution": "Some of these results are doubtful; see the notes after them.", "structure": {"free_layer": {"layer_group_in_its_standard_setting": "p2_111", "cell": {"a": 5.594, "b": 8.314, "gamma": 90.0}, "columns": ["element", "x", "y", "height_Å"], "atoms": [["Cs", 0.6562, 0.8708, -1.29], ["Cs", 0.1562, 0.1292, 1.29], ["C", 0.2497, 0.0865, -6.769], ["C", 0.4274, 0.36, -6.703], ["C", 0.0793, 0.9799, -6.322], ["C", 0.2543, 0.2465, -6.294], ["C", 0.4244, 0.5145, -6.207], ["C", 0.9084, 0.0275, -5.372], ["C", 0.0787, 0.2946, -5.345], ["C", 0.2486, 0.5619, -5.285], ["C", 0.9079, 0.1828, -4.886], ["C", 0.0777, 0.4537, -4.858], ["C", 0.7376, 0.2288, -3.826], ["C", 0.907, 0.5014, -3.804], ["C", 0.6653, 0.4067, -1.91], ["C", 0.4009, 0.4466, -1.902], ["C", 0.7383, 0.263, -1.002], ["C", 0.2383, 0.737, 1.002], ["C", 0.9009, 0.5534, 1.902], ["C", 0.1653, 0.5933, 1.91], ["C", 0.407, 0.4986, 3.804], ["C", 0.2376, 0.7712, 3.826], ["C", 0.5777, 0.5463, 4.858], ["C", 0.4079, 0.8172, 4.886], ["C", 0.7486, 0.4381, 5.285], ["C", 0.5787, 0.7054, 5.345], ["C", 0.4084, 0.9725, 5.372], ["C", 0.9244, 0.4855, 6.207], ["C", 0.7543, 0.7535, 6.294], ["C", 0.5793, 0.02, 6.322], ["C", 0.9274, 0.64, 6.703], ["C", 0.7497, 0.9135, 6.769], ["O", 0.5785, 0.1394, -3.445], ["O", 0.8939, 0.6401, -3.396], ["O", 0.9252, 0.1889, -1.32], ["O", 0.1102, 0.763, -0.003], ["O", 0.6102, 0.237, 0.003], ["O", 0.4252, 0.8111, 1.32], ["O", 0.3939, 0.3599, 3.396], ["O", 0.0785, 0.8606, 3.445], ["N", 0.7678, 0.3805, -3.252], ["N", 0.2678, 0.6195, 3.252], ["H", 0.384, 0.0489, -7.486], ["H", 0.5645, 0.323, -7.406], ["H", 0.0782, 0.8574, -6.689], ["H", 0.5603, 0.5999, -6.511], ["H", 0.7786, 0.9425, -4.987], ["H", 0.2477, 0.6822, -4.868], ["H", 0.3638, 0.5507, -2.534], ["H", 0.2934, 0.3447, -2.231], ["H", 0.7667, 0.509, -1.519], ["H", 0.3463, 0.4768, -0.886], ["H", 0.8463, 0.5232, 0.886], ["H", 0.2667, 0.491, 1.519], ["H", 0.7934, 0.6553, 2.231], ["H", 0.8638, 0.4493, 2.534], ["H", 0.7477, 0.3178, 4.868], ["H", 0.2786, 0.0575, 4.987], ["H", 0.0603, 0.4001, 6.511], ["H", 0.5782, 0.1426, 6.689], ["H", 0.0645, 0.677, 7.406], ["H", 0.884, 0.9511, 7.486]], "relaxed_in": "r²SCAN+rVV10"}, "bulk_crystal": {"cell": {"a": 8.489, "b": 6.575, "c": 11.203, "beta": 93.14}, "sites": [["Cs", "2a", 0.137, -0.0385, 0.0851], ["C", "2a", -0.0162, 0.6006, 0.388], ["C", "2a", 0.0172, 0.6098, 0.5119], ["C", "2a", 0.1022, 0.5626, 0.3117], ["C", "2a", 0.1692, 0.5778, 0.559], ["C", "2a", 0.203, 0.5812, 0.6887], ["C", "2a", 0.2476, 0.3832, 0.9175], ["C", "2a", 0.2599, 0.5394, 0.3565], ["C", "2a", 0.2928, 0.5434, 0.4823], ["C", "2a", 0.3853, 0.4933, 0.8589], ["C", "2a", 0.4377, 0.6891, 0.9199], ["C", "2a", 0.4285, 0.0099, 0.548], ["C", "2a", 0.4598, 0.0115, 0.6722], ["C", "2a", 0.3867, 0.5214, 0.2809], ["C", "2a", 0.4497, 0.5221, 0.5286], ["C", "2a", 0.4836, 0.512, 0.6581], ["O", "2a", 0.106, 0.6315, 0.7602], ["O", "2a", 0.2056, 0.4522, 0.0157], ["O", "2a", 0.1945, 0.2264, 0.8657], ["O", "2a", 0.3826, 0.9941, 0.2962], ["N", "2a", 0.3539, 0.5206, 0.7297], ["H", "2a", 0.0751, 0.14, 0.4272], ["H", "2a", 0.1348, 0.1252, 0.6498], ["H", "2a", 0.0747, 0.5507, 0.2163], ["H", "2a", 0.3486, 0.8073, 0.9051], ["H", "2a", 0.309, -0.0033, 0.5098], ["H", "2a", 0.3631, 0.0076, 0.7316], ["H", "2a", 0.4557, 0.6605, 0.0154], ["H", "2a", 0.3592, 0.5193, 0.1851], ["H", "2a", 0.4833, 0.3855, 0.8648], ["H", "2a", 0.5479, 0.7434, 0.8859]], "relaxed_in": "r²SCAN+rVV10", "starting_structure": "a measured one from the Crystallography Open Database"}}, "values": {"exfoliation_energy_meV_per_Å2": null, "exfoliation_energy_without_relaxing_the_layer_meV_per_Å2": 45.6, "layer_band_gap_eV": null, "layer_spacing_in_the_crystal_Å": 11.19, "shortest_contact_between_layers_Å": 2.15}, "ground_state": {"method": "r²SCAN+rVV10", "program": "dft", "energy_above_hull_meV_per_atom": 161, "magnetic_order": "none"}, "notes_on_the_results": {"notes": ["As the free layer relaxes it breaks or forms bonds (C–H goes from 6.69 to 1.08 Å), so it's no longer the crystal's layer. The state of the free layer is in doubt, since its cell was still changing at our limit on its steps. So the relaxed layer's figures are unreliable, and none is given as a value. Its structure is given as its runs left it.", "The layer changes its shape when it's freed, with atoms moving by up to 3.3 Å.", "Where the edges lie is less sure than the gap, since other valleys may come close.", "In HSE06, by the DFT code, at the same positions and without spin–orbit coupling, the layer's gap is 2.76 eV, direct or nearly so. The crystal's gap in HSE06 is 2.86 eV.", "The remaining notes are on the crystal's structure and ground state.", "The crystal's relaxation moved far from the starting structure."]}, "run_times": {"this_property": ["r²SCAN+rVV10 single point, 5 runs (62 atoms): from 16 s (36 k-points) to 26 s (12 k-points, cell with vacuum) on 16 vCPUs (AMD EPYC), summing to 1.8 min.", "r²SCAN+rVV10 relaxation in a fixed cell, 11 runs (62 atoms, 12 k-points, cell with vacuum): from 42 s (12 steps) to 2.6 min (25 steps) on 16 vCPUs (AMD EPYC), summing to 16 min.", "r²SCAN+rVV10 single point with band energies, 2 runs (62 atoms, 12 k-points, cell with vacuum): 31 s (bands at 10 k-points) and 47 s (bands at 23 k-points) on 16 vCPUs (AMD EPYC).", "HSE06 single point (62 atoms, 6 k-points, cell with vacuum): 32 s on 32 vCPUs (AMD EPYC).", "HSE06 single point with band energies (62 atoms, 18 k-points, bands at 2 k-points): 37 s on 32 vCPUs (AMD EPYC).", "Together these used 5.7 vCPU-hours."]}}